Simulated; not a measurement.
{"formula": "BaTeS3", "space_group": "Pnma", "property": "point defect", "of": {"defect": "interstitial S"}, "method": {"name": "HSE06 supercell at one k-point, with the atoms held where r²SCAN+rVV10 left them after a search in PBEsol, and corrected for its size", "program": "VASP 6.6.1, with our DFT code for the band gap and the permittivities, and pydefect 0.10.1 for the correction"}, "notes": ["Charges from +4 to −2 were calculated, in a supercell of 60 atoms whose images lie 10.2 Å apart. There, at one mean-value k-point, away from Γ, VASP relaxed 23 defect structures with PBEsol, and then, with r²SCAN+rVV10, the best at each charge that the defect held. A relaxation stops, often at its first step in the second functional, once it is predicted to gain under 4 meV more in the first or 8 meV in the second, and that gain is counted. One that runs out of steps may have up to 50 meV left. The size correction (after Kumagai and Oba) uses a static permittivity of 11.0 to 17.4 by axis.", "Only its likeliest places were calculated, so a lower one may have been missed. Only the nearest neighbours are listed, so longer bonds may be left out.", "The remaining notes are on the crystal's structure and ground state.", "The gap in r²SCAN+rVV10 is typically 20 to 30% too narrow, by our tests."], "caution": "Some of these results are doubtful; see the notes after them.", "values": {"host_band_gap_eV": 2.68, "stable_charges": null, "transition_levels": [{"charges": "+4/+2", "above_valence_band_eV": null, "below_conduction_band_eV": null}, {"charges": "+2/0", "above_valence_band_eV": 0.73, "below_conduction_band_eV": 1.95}, {"charges": "0/-2", "above_valence_band_eV": 2.13, "below_conduction_band_eV": 0.55}]}, "structure": {"cell": {"a": 7.435, "b": 6.912, "c": 10.981}, "sites": [["Ba", "4c", 0.245, 0.25, 0.0869], ["Te", "4c", 0.4767, 0.25, 0.7552], ["S", "4c", 0.1309, 0.25, 0.5556], ["S", "8d", 0.1232, 0.514, 0.8416]], "relaxed_in": "r²SCAN+rVV10", "starting_structure": "a calculated one from the Materials Project"}, "ground_state": {"method": "r²SCAN+rVV10", "program": "our DFT code", "energy_above_hull_meV_per_atom": 0, "magnetic_order": "none"}, "notes_on_the_results": {"notes": ["VASP then ran HSE06 on eight of the defect's structures and on the perfect cell, with the atoms held. Those are the states that were stable in r²SCAN or might become so, and the hybrid hasn't tested any other charge. The valence-band top is the perfect cell's highest level, moved by r²SCAN's step from its k-point to the true top, and the gap of 2.7 eV is HSE06's by our DFT code. These values leave out spin–orbit coupling, which narrows the ground state's gap by 0.03 eV.", "The study in r²SCAN has these doubts. At a charge of +4, but for the move of the valence-band top to HSE06's, holes are bound hardly more deeply than in the perfect crystal, if at all, and may lie on the host. So that charge isn't counted. Whether a charge more positive than +2 is stable isn't known, since that turns on an energy that this method can't give. The hybrid ran only on its structures, so a level beside a charge of +4 isn't settled here either.", "As the Fermi level rises through the gap, the defect's charge seems to go from +4 to +2, then 0, then −2. (+4/+2) isn't settled, and came out 0.26 eV above the valence-band top and 2.42 eV below the conduction-band bottom. It takes more than one electron at once (negative U), and there the charge +3 lies 0.29 eV higher. (+2/0) lies 0.73 eV above the valence-band top and 1.95 eV below the conduction-band bottom. It takes more than one electron at once (negative U), and there the charge +1 lies 0.28 eV higher. (0/−2) lies 2.13 eV above the valence-band top and 0.55 eV below the conduction-band bottom. It takes more than one electron at once, but there the charge −1 lies 0.01 eV higher, so near that a negative U isn't shown.", "Counting from the valence-band top, the study from r²SCAN+rVV10's energies, in the same gap, has (+4/+2) at 0.17 eV; (+2/0) at 0.67 eV; (0/−1) at 2.00 eV; (−1/−2) at 2.07 eV. Not all of that study's levels are settled.", "At a charge of −2, it has 1 Te at 2.47 Å, 2 S at 2.78 to 2.98 Å and 2 Ba at 2.99 to 3.05 Å, and one S atom has moved 0.8 Å away from it. At a charge of 0, it has 1 S at 2.02 Å. At a charge of +2, it has 2 S at 2.05 Å. At a charge of +4, it has 2 S at 2.05 to 2.10 Å, and one S atom has moved 1.4 Å off its site.", "At a charge of +3, HSE06 leaves a force of 0.7 eV/Å, net of any in the perfect cell, on an atom of a localised state that misses being stable by 0.29 eV, so that state might gain up to some tenths of an eV by relaxing.", "That near the valence-band top, and at so high a charge, (+4/+2) may not lie in the gap at all, given the error of the correction for the cell's size. The search stops at a charge of +4, though the defect has more electrons to lose. So a level may be missing where the Fermi level is low.", "HSE06 often makes so wide a gap too narrow, by a few tenths of an eV or, in the widest, by over 2 eV, so levels may lie further from one edge or both than is given, and one just inside the true gap may be missed."], "on_the_method": {"known_error": "This sort of defect wasn't checked systematically, but donors' levels deeper than 0.1 eV were 0.3 eV from measured ones on average, and anion vacancies' 0.5 eV."}}, "run_times": {"this_property": ["Our DFT code, r²SCAN single point, 2 runs (20 atoms): 11 s (24 k-points) and 19 s (72 k-points) on 4 vCPUs (AMD EPYC).", "Our DFT code, r²SCAN single point with band energies, 2 runs (20 atoms, 24 k-points): 7 s (bands at 16 k-points) and 10 s (bands at 44 k-points) on 16 vCPUs (AMD EPYC).", "Our DFT code, r²SCAN single point with band energies (20 atoms, 24 k-points, bands at 14 k-points): 16 s on 4 vCPUs (AMD EPYC).", "Our DFT code, HSE06 single point with band energies (20 atoms, 24 k-points, bands at 3 k-points): 2.4 min on 32 vCPUs (AMD EPYC).", "Our DFT code, r²SCAN single point with band energies (20 atoms, 54 k-points, bands at 4 k-points): 27 s on 4 vCPUs (AMD EPYC).", "Our DFT code, r²SCAN DFPT Γ-point phonons, permittivity and Born charges with their ground state (20 atoms, 36 k-points, 75-point k-mesh for the density and further k-points of its own for the field's response): 2.1 min on 16 vCPUs (AMD EPYC).", "Our DFT code, r²SCAN DFPT Γ-point phonons with their ground state (20 atoms, 96 k-points): 2.2 min on 16 vCPUs (AMD EPYC).", "pydefect, finite-size charge corrections, 38 runs: 2 to 4 s each on 4 vCPUs, summing to 93 s.", "Its runs, timed or not, include those on the perfect crystal, and the semilocal search for the defect's structures."]}}